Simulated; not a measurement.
{"series": "Core levels after adsorption of compounds of Al on β-Si₃N₄(10-10) with 4.5 NH₂ and 4.5 NH per nm²", "what_changes": "the ligands", "about": "These values are gathered from the members' own records, and the series may have further members that aren't given here. A pair of members is compared in the methods that have both. The methods disagree on it if two put it in opposite orders, each by more than any stated margin, and it's otherwise too close to tell if one is within that margin. Signs are counted likewise. A percentage is null where the mean size is within the margin. Agreement between methods doesn't show that they're right.", "quantities": [{"quantity": "Al 2p3/2 binding energy from the clean face's vacuum level, in eV", "methods_and_checks": ["Plane-wave PAW DFT in VASP 6.6.1, as the difference of total energies with and without a core hole, corrected on a surface for the hole's periodic images. Each functional takes the same structure, which r²SCAN+rVV10 in our DFT code relaxed, mostly from a learned potential's proposal. Each element's binding energies are tied to one measured line, so the functionals' agreement on their size shows little, and it's their changes between members that test them. The runs have a frozen core, and on our test molecules r²SCAN's 2p shifts of Al, Si, P and S were on average 6 to 7% larger than all-electron PySCF's, by up to 0.6 eV, and some metals' were off by as large a share or more. A small shift whose initial- and final-state parts nearly cancel can be off by a larger one. A member with unlike atoms of an element gives the sort that its note names. Unless the quantity names an element, that atom can be of another element from one member to the next, as the one that binds comes first. Outside metals each face has its own zero, its vacuum level, so a change of binding energy between faces includes that of their potentials, and spectra wouldn't show it as it stands. Members can differ in their site and coverage, and their own records have the known errors."], "members": [{"member": "AlCl3", "note": "2p3/2 of Al in AlCl3, bonded to 3 Cl, and to 2 N of the surface; its sort is unchecked against measurements", "r²SCAN": 78.81, "HSE06": 78.76, "PBEsol": 78.54}, {"member": "AlMe2Cl", "note": "2p3/2 of Al in AlMe2Cl, bonded to 2 C and Cl, and to N of the surface; its sort is unchecked against measurements", "r²SCAN": 77.63, "HSE06": 77.56, "PBEsol": 77.5}, {"member": "AlMe3", "note": "2p3/2 of Al in AlMe3, bonded to 3 C, and to N of the surface; its sort is unchecked against measurements", "r²SCAN": 76.53, "HSE06": 76.45, "PBEsol": 76.44}], "agreement": {"margin": 0.1, "all methods": {"on_each_member's_sign": {"agree": 3, "disagree": 0}, "on_each_pair's_order": {"agree": 3, "disagree": 0}}, "HSE06 against r²SCAN": {"on_each_member's_sign": {"agree": 3, "disagree": 0}, "on_each_pair's_order": {"agree": 3, "disagree": 0}, "mean_difference": -0.0667, "mean_absolute_difference_as_percent_of_the_mean_size": 0.1, "mean_absolute_difference_in_changes_between_members_as_percent_of_their_mean_size": 1.3}, "PBEsol against r²SCAN": {"on_each_member's_sign": {"agree": 3, "disagree": 0}, "on_each_pair's_order": {"agree": 3, "disagree": 0}, "mean_difference": -0.163, "mean_absolute_difference_as_percent_of_the_mean_size": 0.2, "mean_absolute_difference_in_changes_between_members_as_percent_of_their_mean_size": 7.9}}}, {"quantity": "shift of the named atom's line from the free molecule's, in eV", "methods_and_checks": ["Plane-wave PAW DFT in VASP 6.6.1, as the difference of total energies with and without a core hole, corrected on a surface for the hole's periodic images. Each functional takes the same structure, which r²SCAN+rVV10 in our DFT code relaxed, mostly from a learned potential's proposal. Each element's binding energies are tied to one measured line, so the functionals' agreement on their size shows little, and it's their changes between members that test them. The runs have a frozen core, and on our test molecules r²SCAN's 2p shifts of Al, Si, P and S were on average 6 to 7% larger than all-electron PySCF's, by up to 0.6 eV, and some metals' were off by as large a share or more. A small shift whose initial- and final-state parts nearly cancel can be off by a larger one. A member with unlike atoms of an element gives the sort that its note names. Unless the quantity names an element, that atom can be of another element from one member to the next, as the one that binds comes first. Outside metals each face has its own zero, its vacuum level, so a change of binding energy between faces includes that of their potentials, and spectra wouldn't show it as it stands. Members can differ in their site and coverage, and their own records have the known errors."], "members": [{"member": "AlCl3", "note": "2p3/2 of Al in AlCl3, bonded to 3 Cl, and to 2 N of the surface; counted from free AlCl3's Al bonded to 3 Cl; its sort is unchecked against measurements", "r²SCAN": -3.82, "HSE06": -3.88, "PBEsol": -3.87}, {"member": "AlMe2Cl", "note": "2p3/2 of Al in AlMe2Cl, bonded to 2 C and Cl, and to N of the surface; counted from free AlMe2Cl's Al bonded to 2 C and Cl; its sort is unchecked against measurements", "r²SCAN": -2.83, "HSE06": -2.87, "PBEsol": -2.87}, {"member": "AlMe3", "note": "2p3/2 of Al in AlMe3, bonded to 3 C, and to N of the surface; counted from free AlMe3's Al bonded to 3 C; its sort is unchecked against measurements", "r²SCAN": -2.81, "HSE06": -2.85, "PBEsol": -2.87}], "agreement": {"margin": 0.1, "all methods": {"on_each_member's_sign": {"agree": 3, "disagree": 0}, "on_each_pair's_order": {"agree": 2, "disagree": 0, "too_close_to_tell": 1}}, "HSE06 against r²SCAN": {"on_each_member's_sign": {"agree": 3, "disagree": 0}, "on_each_pair's_order": {"agree": 2, "disagree": 0, "too_close_to_tell": 1}, "mean_difference": -0.0467, "mean_absolute_difference_as_percent_of_the_mean_size": 1.5, "mean_absolute_difference_in_changes_between_members_as_percent_of_their_mean_size": 2.0}, "PBEsol against r²SCAN": {"on_each_member's_sign": {"agree": 3, "disagree": 0}, "on_each_pair's_order": {"agree": 2, "disagree": 0, "too_close_to_tell": 1}, "mean_difference": -0.05, "mean_absolute_difference_as_percent_of_the_mean_size": 1.6, "mean_absolute_difference_in_changes_between_members_as_percent_of_their_mean_size": 2.0}}}, {"quantity": "Cl 2p3/2 binding energy from the clean face's vacuum level, in eV", "methods_and_checks": ["Plane-wave PAW DFT in VASP 6.6.1, as the difference of total energies with and without a core hole, corrected on a surface for the hole's periodic images. Each functional takes the same structure, which r²SCAN+rVV10 in our DFT code relaxed, mostly from a learned potential's proposal. Each element's binding energies are tied to one measured line, so the functionals' agreement on their size shows little, and it's their changes between members that test them. The runs have a frozen core, and on our test molecules r²SCAN's 2p shifts of Al, Si, P and S were on average 6 to 7% larger than all-electron PySCF's, by up to 0.6 eV, and some metals' were off by as large a share or more. A small shift whose initial- and final-state parts nearly cancel can be off by a larger one. A member with unlike atoms of an element gives the sort that its note names. Unless the quantity names an element, that atom can be of another element from one member to the next, as the one that binds comes first. Outside metals each face has its own zero, its vacuum level, so a change of binding energy between faces includes that of their potentials, and spectra wouldn't show it as it stands. Members can differ in their site and coverage, and their own records have the known errors."], "members": [{"member": "AlCl3", "note": "2p3/2 of Cl in AlCl3, bonded to Al; its sort is unchecked against measurements", "r²SCAN": 202.47, "HSE06": 202.42, "PBEsol": 202.5}, {"member": "AlMe2Cl", "note": "2p3/2 of Cl in AlMe2Cl, bonded to Al; its sort is unchecked against measurements", "r²SCAN": 203.19, "HSE06": 203.14, "PBEsol": 203.2}], "agreement": {"margin": 0.1, "all methods": {"on_each_member's_sign": {"agree": 2, "disagree": 0}, "on_each_pair's_order": {"agree": 1, "disagree": 0}}, "HSE06 against r²SCAN": {"on_each_member's_sign": {"agree": 2, "disagree": 0}, "on_each_pair's_order": {"agree": 1, "disagree": 0}, "mean_difference": -0.05, "mean_absolute_difference_as_percent_of_the_mean_size": 0.0, "mean_absolute_difference_in_changes_between_members_as_percent_of_their_mean_size": 0.0}, "PBEsol against r²SCAN": {"on_each_member's_sign": {"agree": 2, "disagree": 0}, "on_each_pair's_order": {"agree": 1, "disagree": 0}, "mean_difference": 0.02, "mean_absolute_difference_as_percent_of_the_mean_size": 0.0, "mean_absolute_difference_in_changes_between_members_as_percent_of_their_mean_size": 2.8}}}, {"quantity": "shift from the substrate's own line, of a surface atom that the species has changed, in eV", "methods_and_checks": ["Plane-wave PAW DFT in VASP 6.6.1, as the difference of total energies with and without a core hole, corrected on a surface for the hole's periodic images. Each functional takes the same structure, which r²SCAN+rVV10 in our DFT code relaxed, mostly from a learned potential's proposal. Each element's binding energies are tied to one measured line, so the functionals' agreement on their size shows little, and it's their changes between members that test them. The runs have a frozen core, and on our test molecules r²SCAN's 2p shifts of Al, Si, P and S were on average 6 to 7% larger than all-electron PySCF's, by up to 0.6 eV, and some metals' were off by as large a share or more. A small shift whose initial- and final-state parts nearly cancel can be off by a larger one. A member with unlike atoms of an element gives the sort that its note names. Unless the quantity names an element, that atom can be of another element from one member to the next, as the one that binds comes first. Outside metals each face has its own zero, its vacuum level, so a change of binding energy between faces includes that of their potentials, and spectra wouldn't show it as it stands. Members can differ in their site and coverage, and their own records have the known errors."], "members": [{"member": "AlCl3", "note": "1s of surface N bonded to 2 H and Si, and to Al of the species; its sort is unchecked against measurements", "r²SCAN": 1.83, "HSE06": 1.8, "PBEsol": 1.68}, {"member": "AlMe2Cl", "note": "1s of surface N bonded to 2 H and Si, and to Al of the species; its sort is unchecked against measurements", "r²SCAN": 1.7, "HSE06": 1.72, "PBEsol": 1.54}, {"member": "AlMe3", "note": "1s of surface N bonded to 2 H and Si, and to Al of the species; its sort is unchecked against measurements", "r²SCAN": 1.44, "HSE06": 1.43, "PBEsol": 1.3}], "agreement": {"margin": 0.1, "all methods": {"on_each_member's_sign": {"agree": 3, "disagree": 0}, "on_each_pair's_order": {"agree": 2, "disagree": 0, "too_close_to_tell": 1}}, "HSE06 against r²SCAN": {"on_each_member's_sign": {"agree": 3, "disagree": 0}, "on_each_pair's_order": {"agree": 2, "disagree": 0, "too_close_to_tell": 1}, "mean_difference": -0.00667, "mean_absolute_difference_as_percent_of_the_mean_size": 1.2, "mean_absolute_difference_in_changes_between_members_as_percent_of_their_mean_size": 12.8}, "PBEsol against r²SCAN": {"on_each_member's_sign": {"agree": 3, "disagree": 0}, "on_each_pair's_order": {"agree": 3, "disagree": 0}, "mean_difference": -0.15, "mean_absolute_difference_as_percent_of_the_mean_size": 9.1, "mean_absolute_difference_in_changes_between_members_as_percent_of_their_mean_size": 5.1}}}, {"quantity": "C 1s binding energy from the clean face's vacuum level, in eV", "methods_and_checks": ["Plane-wave PAW DFT in VASP 6.6.1, as the difference of total energies with and without a core hole, corrected on a surface for the hole's periodic images. Each functional takes the same structure, which r²SCAN+rVV10 in our DFT code relaxed, mostly from a learned potential's proposal. Each element's binding energies are tied to one measured line, so the functionals' agreement on their size shows little, and it's their changes between members that test them. The runs have a frozen core, and on our test molecules r²SCAN's 2p shifts of Al, Si, P and S were on average 6 to 7% larger than all-electron PySCF's, by up to 0.6 eV, and some metals' were off by as large a share or more. A small shift whose initial- and final-state parts nearly cancel can be off by a larger one. A member with unlike atoms of an element gives the sort that its note names. Unless the quantity names an element, that atom can be of another element from one member to the next, as the one that binds comes first. Outside metals each face has its own zero, its vacuum level, so a change of binding energy between faces includes that of their potentials, and spectra wouldn't show it as it stands. Members can differ in their site and coverage, and their own records have the known errors."], "members": [{"member": "AlMe2Cl", "note": "1s of C in AlMe2Cl, bonded to 3 H and Al; the mean of 1 at 287.68 and 1 at 287.77 in r²SCAN; its sort is unchecked against measurements", "r²SCAN": 287.72, "HSE06": 287.75, "PBEsol": 287.8}, {"member": "AlMe3", "note": "1s of C in AlMe3, bonded to 3 H and Al; the mean of 1 at 287.30 and 2 at 287.43 in r²SCAN; its sort is unchecked against measurements", "r²SCAN": 287.39, "HSE06": 287.41, "PBEsol": 287.47}], "agreement": {"margin": 0.1, "all methods": {"on_each_member's_sign": {"agree": 2, "disagree": 0}, "on_each_pair's_order": {"agree": 1, "disagree": 0}}, "HSE06 against r²SCAN": {"on_each_member's_sign": {"agree": 2, "disagree": 0}, "on_each_pair's_order": {"agree": 1, "disagree": 0}, "mean_difference": 0.025, "mean_absolute_difference_as_percent_of_the_mean_size": 0.0, "mean_absolute_difference_in_changes_between_members_as_percent_of_their_mean_size": 3.0}, "PBEsol against r²SCAN": {"on_each_member's_sign": {"agree": 2, "disagree": 0}, "on_each_pair's_order": {"agree": 1, "disagree": 0}, "mean_difference": 0.08, "mean_absolute_difference_as_percent_of_the_mean_size": 0.0, "mean_absolute_difference_in_changes_between_members_as_percent_of_their_mean_size": 0.0}}}]}